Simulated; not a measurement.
{"molecule": "MoCp(OH)2", "what": "The cross section and rate for the ionisation of (cyclopentadienyl)dihydroxomolybdenum by electrons, with its polarisability, in the gas", "formula": "C5H7MoO2", "ligands": {"Cp": "cyclopentadienyl", "OH": "hydroxo"}, "about": "Each species is calculated as one molecule in vacuum, in its lowest form found. Molecules are chosen to fill series, and some have never been made.", "series": ["The ions of MCp(OH)2, in the gas", "The ions of MoCpX2, in the gas", "The ions of MoCpₙ(OH)2, in the gas", "The ions of MoCp₃₋ₙ(OH)ₙ, in the gas", "The ions of MoCp(OH)ₙ, in the gas"], "method": {"structure": "The lowest form found of the neutral, a doublet, from starts that the learned potential OrbMol-v2 proposed. It was relaxed in ωB97X-D3(BJ), in PySCF.", "cross_section": "The binary-encounter-Bethe (BEB) model of Kim and Rudd (Phys. Rev. A 50, 3954), a formula with no fitted constant, on the binding and kinetic energies of Hartree–Fock orbitals from PySCF 2.15.1. Those are in def2-TZVP. The level with the largest share (97%) of the orbital that ωB97X-D3(BJ)'s ion lacks is moved to ωB97M-V's vertical ionisation energy, as is any that lies above that, and the others keep Hartree–Fock's energies, which are often too deep. The rates depend strongly on those levels, so they're rougher than the peak. It's the total over all the ions that a collision gives, but leaves out excitation followed by autoionisation. Orbitals of like energies are listed together. Atoms beyond Ne have that basis uncontracted, and SBKJC core potentials, after Huo and Kim (Chem. Phys. Lett. 319, 576). Ionisation from those cores is left out.", "on_G₀W₀'s_levels": "The same sum, on ωB97X-D3(BJ)'s orbitals in that basis, with their binding energies from PySCF's G₀W₀ (density-fitted, by analytic continuation), and with no level moved. Each estimates a band of the photoelectron spectrum, without spin–orbit coupling, though beyond about 20 eV a real band often breaks up into satellites. Levels that DFT puts deeper than 40 eV only keep DFT's energies, and are marked so. A level's make-up is Löwdin's, in the free atoms' orbitals. Each spin has levels of its own, which only roughly stand for the ion's multiplets.", "dipole_and_polarisability": "ωB97M-V without its VV10 term, in PySCF, with all electrons in x2c-TZVPPall and diffuse functions. The polarisability is the electronic part alone, from the dipole in small static fields."}, "checks_against_measurements": ["On 1 measured peak cross section of a transition metal's compound, BEB on Hartree–Fock's levels is off by 0.30 Å² (2.0%), but that is too few to judge. BEB on G₀W₀'s levels is off by 9.7%.", "The rates, and the cross sections away from the peak, aren't checked.", "On 23 measured first photoelectron bands of transition metals' compounds (mostly closed shells), G₀W₀ is off by a mean of 0.25 eV (2.6%) and at most 0.7 eV, which passes the limit of 5% that was set beforehand. Their deeper levels aren't checked.", "On 16 measured polarisabilities (of hydrides, halides, three metallocenes and OsO4), ωB97M-V is off by a mean of 0.31 Å³ (3.6%), which passes the limit of 6% that was set beforehand, as do its trends. It had no case like this one, so this counts as unchecked."], "doubts": ["Some of these results are doubtful; see the notes after them."], "vertical_ionisation_energy_eV": {"ωB97M-V": 6.5, "PBE0-D3(BJ)": 6.28, "r²SCAN-D4": 6.19, "B2GP-PLYP-D3(BJ)": 6.32, "CCSD(T)": 6.45}, "Hartree–Fock_orbitals_[binding_eV,kinetic_eV,electrons]": [[8.0, 46.1, 1, "moved to the ionisation energy"], [9.0, 55.4, 2], [9.9, 33.2, 2], [10.0, 39.5, 1], [10.3, 33.3, 1], [12.4, 58.8, 2], [12.8, 55.7, 1], [13.2, 56.8, 2], [13.6, 54.5, 1], [14.1, 54.5, 2], [14.9, 34.5, 6], [15.7, 34.4, 4], [17.4, 51.5, 2], [17.8, 52.4, 2], [19.9, 26.3, 2], [20.8, 35.8, 4], [26.9, 41.4, 4], [32.5, 40.1, 2], [34.3, 73.7, 4], [49.7, 49.9, 3], [51.8, 49.8, 3], [82.0, 32.9, 2], [306.3, 435.9, 10], [558.2, 794.4, 4]], "BEB_cross_section_Å²": {"8 eV": 0.215, "10 eV": 0.622, "12 eV": 1.58, "15 eV": 3.24, "20 eV": 6.93, "30 eV": 12.6, "50 eV": 17.5, "70 eV": 18.9, "100 eV": 18.7, "200 eV": 15.2, "500 eV": 9.14, "1000 eV": 5.59}, "its_peak": {"eV": 80, "Å²": 19.0}, "BEB_rate_coefficient_for_Maxwellian_electrons_m³_per_s": {"kT = 2 eV": {"value": 9.5e-16, "with_the_methods'_highest_and_lowest_ionisation_energies": [9.5e-16, 1.1e-15]}, "kT = 3 eV": {"value": 5.4e-15, "with_the_methods'_highest_and_lowest_ionisation_energies": [5.4e-15, 5.7e-15]}, "kT = 5 eV": {"value": 2.8e-14, "with_the_methods'_highest_and_lowest_ionisation_energies": [2.8e-14, 2.9e-14]}, "kT = 10 eV": {"value": 1.3e-13, "with_the_methods'_highest_and_lowest_ionisation_energies": [1.3e-13, 1.3e-13]}}, "on_G₀W₀'s_levels": {"G₀W₀_levels_[binding_eV,kinetic_eV,electrons,make-up]": [[6.3, 45.4, 1, "79% Mo 4d"], [6.7, 57.4, 1, "70% Mo 4d"], [6.8, 49.1, 1, "78% Mo 4d"], [9.5, 40.3, 2, "70% C 2p"], [9.8, 34.8, 2, "78% C 2p"], [10.9, 58.7, 2, "90% O 2p"], [11.3, 56.7, 1, "85% O 2p"], [11.7, 57.0, 2, "80% O 2p"], [12.1, 55.3, 3, "74% O 2p, 20% Mo 4d"], [13.5, 37.1, 4, "77% C 2p"], [13.6, 31.4, 2, "82% C 2p"], [14.2, 35.1, 4, "68% C 2p, 25% H 1s"], [15.9, 53.1, 2, "66% O 2p"], [16.3, 54.3, 2, "65% O 2p"], [18.0, 26.6, 2, "54% C 2p, 29% H 1s"], [18.4, 36.7, 4, "48% C 2p, 25% C 2s"], [23.0, 42.2, 4, "54% C 2s, 29% C 2p"], [27.3, 41.0, 2, "60% C 2s, 23% C 2p"], [29.5, 74.5, 4, "73% O 2s"], [44.0, 50.4, 1, "99% Mo 4p", "DFT's"], [45.3, 49.8, 4, "96% Mo 4p", "DFT's"], [46.1, 49.7, 1, "96% Mo 4p", "DFT's"], [72.3, 33.1, 2, "96% Mo 4s", "DFT's"], [280.2, 435.4, 10, "99% C 1s", "DFT's"], [522.4, 793.9, 4, "100% O 1s", "DFT's"]], "BEB_cross_section_Å²": {"8 eV": 0.56, "10 eV": 1.4, "12 eV": 2.69, "15 eV": 5.26, "20 eV": 9.88, "30 eV": 16.4, "50 eV": 21.6, "70 eV": 22.8, "100 eV": 22.2, "200 eV": 17.8, "500 eV": 10.6, "1000 eV": 6.43}, "its_peak": {"eV": 74, "Å²": 22.8}, "BEB_rate_coefficient_for_Maxwellian_electrons_m³_per_s": {"kT = 2 eV": 1.8e-15, "kT = 3 eV": 9e-15, "kT = 5 eV": 4.2e-14, "kT = 10 eV": 1.8e-13}, "agreement": "Its first level, at 6.32 eV, is 3% below ωB97M-V's vertical ionisation energy. Its peak is 20% above that on Hartree–Fock's levels, and its rate at kT = 3 eV is 67% above theirs."}, "in_ωB97M-V": {"dipole_moment_D": 2.69, "mean_polarisability_Å³": 14.8}, "atoms_in_ωB97X-D3(BJ)_Å": "Mo 0.000 0.000 0.000; C 1.483 -1.131 1.353; C 2.193 -0.522 0.286; C 2.046 0.902 0.377; C 1.267 1.143 1.549; C 0.890 -0.092 2.134; H 1.385 -2.200 1.540; H 2.730 -1.046 -0.505; H 2.532 1.646 -0.251; H 0.927 2.123 1.885; H 0.282 -0.228 3.027; O -1.308 1.379 0.059; H -1.191 2.264 -0.300; O -0.323 -1.259 -1.372; H 0.229 -1.726 -2.003", "notes_on_the_results": {"doubts": ["The methods disagree on the spin of MoCp(OH)2: the quartet is lower in PBE0-D3(BJ) and r²SCAN-D4, by up to 0.10 eV. The relaxed MoCp(OH)2 is taken as the doublet in every method."]}, "run_times": ["ωB97X-D3(BJ) relaxations of a neutral species, with its vibrations, and its single points in four functionals and with spin–orbit coupling, and its ions at that structure, its Hartree–Fock orbitals and its dipole in small fields, in PySCF (15 atoms): 2,058 s on 8 vCPUs (AMD EPYC).", "ωB97X-D3(BJ) single points of a neutral and its cation, with the neutral's Hartree–Fock orbitals and G0W0 levels, in PySCF (15 atoms): 229 s on 8 vCPUs (AMD EPYC)."]}